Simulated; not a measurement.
{"formula": "K2LiAlH6", "space_group": "R-3m", "property": "point defect", "of": {"defect": "interstitial H"}, "method": {"name": "r²SCAN supercell at one k-point, searched from several starting structures in PBEsol, corrected for its size, and set against HSE06's band edges", "program": "VASP 6.6.1, with our DFT code for the band edges and the permittivity, and pydefect 0.10.1 for the correction"}, "notes": ["Charges from +1 to −1 were calculated, in a supercell of 60 atoms whose images lie 9.6 Å apart. There, at one mean-value k-point, away from Γ, VASP relaxed twelve defect structures with PBEsol, and then, with r²SCAN, the best at each charge that the defect held. A relaxation stops, often at its first step in the second functional, once it is predicted to gain under 4 meV more in the first or 8 meV in the second, and that gain is counted. One that runs out of steps may have up to 50 meV left. The size correction (after Kumagai and Oba) uses a static permittivity of 7.5 to 8.3 by axis.", "Only its likeliest places were calculated, so a lower one may have been missed. Only the nearest neighbours are listed, so longer bonds may be left out. HSE06 often makes so wide a gap too narrow, by a few tenths of an eV or, in the widest, by over 2 eV, so levels may lie further from one edge or both than is given, and one just inside the true gap may be missed. The edges' error also passes into the formation energies of charged states, and of those with a shallow or localised carrier.", "The remaining notes are on the crystal's structure and ground state.", "The gap in r²SCAN is typically 20 to 30% too narrow, by our tests."], "caution": "Some of these results are doubtful; see the notes after them.", "values": {"host_band_gap_eV": 3.69, "stable_charges": null, "transition_levels": [{"charges": "+1/0", "above_valence_band_eV": null, "below_conduction_band_eV": null}, {"charges": "0/-1", "above_valence_band_eV": null, "below_conduction_band_eV": null}], "formation_energy_with_fermi_level_at_valence_band_top_eV": {"+1": -0.33, "0": null, "-1": 5.09}, "formation_energy_with_fermi_level_in_mid_gap_eV": null, "growth_for_these_energies": {"chemical_potentials_from_elements_at_0_K_eV": {"H": -0.53}, "in_equilibrium_with": ["solid LiH from the Materials Project", "solid K₂Al₃ (structure by analogy)", "solid KH from the Materials Project"]}, "unpaired_electrons": {"+1": 0, "0": 1, "-1": 0}}, "structure": {"cell": {"a": 5.564, "c": 27.142}, "sites": [["K", "6c", 0, 0, 0.127], ["K", "6c", 0, 0, 0.2863], ["Li", "6c", 0, 0, 0.4075], ["Al", "3a", 0, 0, 0], ["Al", "3b", 0, 0, 0.5], ["H", "18h", 0.1445, 0.8555, 0.4608], ["H", "18h", 0.1512, 0.8488, 0.0372]], "relaxed_in": "r²SCAN", "starting_structure": "a calculated one from the Materials Project"}, "ground_state": {"method": "r²SCAN", "program": "our DFT code", "energy_above_hull_meV_per_atom": 0, "magnetic_order": "none"}, "notes_on_the_results": {"notes": ["Aligned by the mean electrostatic potential, HSE06's valence-band top lies 0.38 eV below r²SCAN's, and its conduction-band bottom 0.06 eV above r²SCAN's, whose gap is 3.25 eV with the supercell's settings. Unless it is said below, a deep level stays put while those edges move, so its depth changes by that edge's shift.", "The charges' crossing (+1/−1) lies 2.71 eV above the valence-band top.", "At a charge of −1, it has 2 Li at 1.92 Å, 4 H at 2.31 Å and 2 K at 2.38 Å. At a charge of +1, it has 1 H at 0.78 Å. At a charge of 0 the defect has the localised electron. 28% of its orbital is on one H, with 14% on another H, 10% on one Al and 9% on one K nearby. The first H's bond to H, of 0.78 Å, lengthens by 0.21 Å.", "By these energies the crystal can't form from H₂ at 1000 K and 1 bar (−0.71 eV for H), so the growth that needs the least of that gas is taken, whether or not it is the best. From H₂ gas at 1000 K and 1 bar, whatever else that would form, H⁺ costs −0.14 eV with the Fermi level at the valence-band top.", "These further numbers aren't settled. The distortion that traps the electron costs 1.56 eV, so that its light would peak at 0.58 eV.", "At a charge of 0 the electron is loosely trapped. In our tests such ones came out up to 1.1 eV deeper than in HSE06, so that charge's energy and levels aren't settled. That charge may be the lowest in mid-gap, so the energy there isn't settled.", "These numbers aren't settled, and are only for information. The charges that came out stable are +1, 0 and −1. With the Fermi level at the valence-band top, the formation energy came out at 1.81 eV at a charge of 0. A localised carrier's energy is from an orbital of the distorted cell without it, and moves with its band edge from r²SCAN to HSE06. Counted from the valence-band top, the runs put the level (+1/0) at 2.14 eV and the level (0/−1) at 3.28 eV. In mid-gap the formation energy came out at 1.52 eV.", "With the Fermi level less than 0.33 eV above the valence-band top its energy is below zero, so it would form until it had pushed the Fermi level back."], "on_the_method": {"known_error": "This sort of defect wasn't checked systematically, but donors' levels deeper than 0.1 eV were 0.4 eV from measured ones on average, and anion vacancies' 0.6 eV; formation energies were 0.5 eV off for Schottky and Frenkel pairs, nearly all in halides, and a like calculation of neutral oxygen vacancies was 0.8 eV off."}}, "run_times": {"this_property": ["Our DFT code, r²SCAN single point (20 atoms, 32 k-points): 5 s on 4 vCPUs (AMD EPYC).", "Our DFT code, HSE06 single point with band energies (20 atoms, 25 k-points, bands at 1 k-point): 47 s on 16 vCPUs (AMD EPYC).", "Our DFT code, r²SCAN single point with band energies (20 atoms, 108 k-points, bands at 4 k-points): 7 s on 4 vCPUs (AMD EPYC).", "Our DFT code, r²SCAN DFPT Γ-point phonons, permittivity and Born charges with their ground state (20 atoms, 32 k-points, further k-points of its own for the field's response): 18 s on 16 vCPUs (AMD EPYC).", "pydefect, finite-size charge corrections, 20 runs: 2 to 3 s each on 4 vCPUs, summing to 46 s.", "Its runs, timed or not, include those on the perfect crystal, and any on an element, but not those behind its hull of competing phases."]}}